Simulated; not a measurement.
{"formula": "Li2SnBr4", "space_group": "C2/m", "property": "electric field gradients and quadrupole couplings", "method": {"name": "r²SCAN+rVV10", "program": "dft", "known_error": "In our tests on 74 crystals, 83 quadrupole couplings of various elements lay typically 10% from the measured ones, and within 25% four times in five, though small ones can be far off."}, "notes": ["The gradients are for atoms at rest. Vzz is the tensor's principal value of largest size. A coupling is the size of eQVzz/h, for the isotope's tabulated quadrupole moment Q (Stone, IAEA, INDC(NDS)-0833, 2021). A site's number counts its element's sites in the structure's order.", "Spin–orbit coupling is left out, which can move the gradients at and beside Sn. In our tests it moved some heavy elements' by next to nothing, and Bi's in Bi₂Se₃ by over half.", "The remaining notes are on the crystal's structure and ground state.", "The gap of a halide in r²SCAN+rVV10 is typically 25 to 35% too narrow, by our tests."], "caution": "The crystal's structure or ground state is in some doubt; see the notes after the results.", "values": {"sites": {"Li": {"Vzz_1e21_V_per_m2": 0.072, "asymmetry": 0.64, "isotope": "7Li", "quadrupole_coupling_size_MHz": 0.07, "highest_NQR_line_MHz": 0.037}, "Sn": {"Vzz_1e21_V_per_m2": 2.5, "asymmetry": 0.09}, "Br1": {"Vzz_1e21_V_per_m2": 9.65, "asymmetry": 0.43, "Vzz_axis": "at 57° to its shortest bond (to Li)", "isotope": "79Br", "quadrupole_coupling_size_MHz": 72.0, "highest_NQR_line_MHz": 37.1}, "Br2": {"Vzz_1e21_V_per_m2": -12.0, "asymmetry": 0.12, "Vzz_axis": "at 52° to its shortest bond (to Li)", "isotope": "79Br", "quadrupole_coupling_size_MHz": 89.9, "highest_NQR_line_MHz": 45.1}}}, "structure": {"cell": {"a": 14.26, "b": 4.298, "c": 6.664, "beta": 109.95}, "sites": [["Li", "4i", 0.2923, 0, 0.3449], ["Sn", "2a", 0, 0, 0], ["Br", "4i", 0.1322, 0, 0.4555], ["Br", "4i", 0.362, 0, 0.0356]], "relaxed_in": "r²SCAN+rVV10", "starting_structure": "a calculated one from the Alexandria database"}, "ground_state": {"method": "r²SCAN+rVV10", "program": "dft", "energy_above_hull_meV_per_atom": 47, "magnetic_order": "none"}, "notes_on_the_results": {"notes": ["By Löwdin's projections, Br1's p orbital along the axis of Vzz holds 1.79 electrons, and the two across it 1.92 each on average; Br2's p orbital along the axis of Vzz holds 1.92 electrons, and the two across it 1.78 each on average. These counts move charge from anions to cations, so they compare only between sites with like neighbours, and to about 0.03 electron. In our tests an imbalance of under 0.2 electron followed the gradient poorly.", "The remaining notes are on the crystal's structure and ground state.", "The crystal's relaxation moved far from the starting structure."]}, "run_times": {"this_property": ["r²SCAN+rVV10 single point with electric field gradients (7 atoms, 225 k-points): 23 s on 4 vCPUs (Intel Xeon).", "r²SCAN+rVV10 single point (7 atoms, 225 k-points): 22 s on 4 vCPUs (Intel Xeon).", "Together these used 3.0 vCPU-minutes."]}}